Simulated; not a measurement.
{"formula": "Y2Cu2O5", "space_group": "C2/m", "property": "orbital make-up of the electronic states", "method": {"name": "r²SCAN+U (U = 3 eV on Cu), with Löwdin's projections of the states", "program": "our DFT code", "known_error": "In our tests on eleven compounds of Cr to Ni, VASP's U, which acts on other orbitals than our DFT code's, gave the d states 1 to 9 points more of the valence edge, in one made the lowest empty state another band's, and moved the d states' centre up by up to 0.4 eV and the anion's p down by up to 0.6 in the five where those were compared, while another choice of orbitals often changes a share by 10 to 60% of itself."}, "notes": ["Our DFT code projects the states on free atoms' orbitals, made orthogonal by Löwdin's method, and our own script averages over energy, so counts and shares are approximate.", "A shell's centre is the mean energy of the middle 80% of its filled states, over all its element's atoms, and its marks are the means around their 10% and 90% points. Its count includes its share of the bonds, so a formally empty shell has one too.", "What a shell has below the lowest energy that is counted, as in the 2s bands of N, O and F, is left out, so its count can be short.", "Energies are from the valence-band top, and states are counted down to −12 eV. A shell may have gaps between its marks, so its centre is a mean and needn't be a level. Weight in a distant band can pull a mark far out, and the centre too.", "The U lowers the filled states of the shell that it acts on and raises the empty ones, so these figures depend on its size.", "The shares of the highest filled and the lowest empty state are means over any states that are degenerate with them. Those within 0.3 eV can differ, since a flatter band nearby can outweigh that state.", "The rest of the states lies in shells that aren't named, such as most elements' outer s, or in no orbital, as between the atoms. Most metals' empty p shells aren't projected on, so their neighbours' counts and shares take in part of that weight.", "The d shell of Y is wide enough to take in part of the neighbours' states, so its weight in the filled states can be too high.", "The remaining notes are on the crystal's structure and ground state.", "In our tests on ten oxides and oxychlorides of divalent Cu, the gap in r²SCAN with a U missed measured ones by 0.4 eV on average, and was from 1.0 too narrow to 0.4 too wide.", "r²SCAN+U can choose the wrong magnetic order, or give one to a crystal that really has none."], "caution": "The crystal's structure or ground state is in some doubt; see the notes after the results.", "structure": {"cell": {"a": 12.291, "b": 3.897, "c": 4.915, "beta": 111.65}, "sites": [["Y", "4i", 0.382, 0, 0.0991], ["Cu", "4i", 0.1053, 0, 0.3983], ["O", "2a", 0, 0, 0], ["O", "4i", 0.1903, 0, 0.8052], ["O", "4i", 0.4092, 0, 0.6243]], "relaxed_in": "r²SCAN+U (U = 3 eV on Cu)", "starting_structure": "a calculated one from the Alexandria database"}, "values": {"filled_shells": {"Y 4d": {"electrons_per_atom": 1.2, "centre_eV": -3.23, "lower_mark_eV": -5.3, "upper_mark_eV": -1.4}, "Cu 3d": {"electrons_per_atom": 9.2, "centre_eV": -3.83, "lower_mark_eV": -5.6, "upper_mark_eV": -1.7}, "O 2p": {"electrons_per_atom": 5.0, "centre_eV": -2.69, "lower_mark_eV": -5.3, "upper_mark_eV": -0.9}}, "shares_within_0.3_eV_of_the_valence_band_top_percent": {"O 2p": 71, "Cu 3d": 23, "Y 4d": 1, "the rest": 5}, "shares_within_0.3_eV_of_the_conduction_band_bottom_percent": {"Cu 3d": 60, "O 2p": 27, "Y 4d": 3, "the rest": 10}, "shares_of_the_highest_filled_state_percent": {"O 2p": 74, "Cu 3d": 21, "Y 4d": 1, "the rest": 4}, "shares_of_the_lowest_empty_state_percent": {"Cu 3d": 60, "O 2p": 25, "Y 4d": 3, "the rest": 12}}, "ground_state": {"method": "r²SCAN+U", "program": "our DFT code", "energy_above_hull_meV_per_atom": 69, "magnetic_order": "antiferromagnetic"}, "notes_on_the_results": {"notes": ["The remaining notes are on the crystal's structure and ground state.", "Another structure of this formula, a measured one (COD 1539599) in space group Pna2_1, lies 49 meV per atom below the crystal.", "The electrons with a U may settle in several states, and this is the lowest that a search found in this cell."]}, "run_times": {"this_property": ["Our DFT code, r²SCAN+U single point with density of states (18 atoms, 120 k-points, 960-point k-mesh for the density of states, spin-polarised): 2.5 min on 16 vCPUs (AMD EPYC)."]}}